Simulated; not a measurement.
{"formula": "C10H18N2O3", "space_group": "P2_1", "property": "electric field gradients and quadrupole couplings", "method": {"name": "r²SCAN+rVV10", "program": "dft", "known_error": "In our tests on 74 crystals, 83 quadrupole couplings of various elements lay typically 10% from the measured ones, and within 25% four times in five, though small ones can be far off."}, "notes": ["The gradients are for atoms at rest. Vzz is the tensor's principal value of largest size. A coupling is the size of eQVzz/h, for the isotope's tabulated quadrupole moment Q (Stone, IAEA, INDC(NDS)-0833, 2021). A site's number counts its element's sites in the structure's order.", "Our tests had no ²H, and no ¹⁴N in a molecule. Where water or a CH₃, NH₃ or NH₄ group turns, a measured coupling is an average, and can be far smaller.", "The remaining notes are on the crystal's structure and ground state.", "In a crystal of molecules, the gap in r²SCAN+rVV10 was typically 35 to 45% narrower than by G₀W₀ in our tests."], "caution": "Some of these results are doubtful; see the notes after them.", "values": {"sites": {"C1": {"Vzz_1e21_V_per_m2": 2.1, "asymmetry": 0.43}, "C2": {"Vzz_1e21_V_per_m2": 0.54, "asymmetry": 0.73}, "C3": {"Vzz_1e21_V_per_m2": 3.94, "asymmetry": 0.05}, "C4": {"Vzz_1e21_V_per_m2": 3.77, "asymmetry": 1.0}, "C5": {"Vzz_1e21_V_per_m2": 0.76, "asymmetry": 0.14}, "C6": {"Vzz_1e21_V_per_m2": 3.6, "asymmetry": 0.21}, "C7": {"Vzz_1e21_V_per_m2": 0.58, "asymmetry": 0.55}, "C8": {"Vzz_1e21_V_per_m2": 1.04, "asymmetry": 0.52}, "C9": {"Vzz_1e21_V_per_m2": 2.82, "asymmetry": 0.43}, "C10": {"Vzz_1e21_V_per_m2": 3.64, "asymmetry": 0.6}, "H1": {"Vzz_1e21_V_per_m2": 2.71, "asymmetry": 0.04, "isotope": "2H", "quadrupole_coupling_size_MHz": 0.187, "highest_NQR_line_MHz": 0.142}, "H2": {"Vzz_1e21_V_per_m2": 2.6, "asymmetry": 0.03, "isotope": "2H", "quadrupole_coupling_size_MHz": 0.18, "highest_NQR_line_MHz": 0.136}, "H3": {"Vzz_1e21_V_per_m2": 2.6, "asymmetry": 0.04, "isotope": "2H", "quadrupole_coupling_size_MHz": 0.18, "highest_NQR_line_MHz": 0.136}, "H4": {"Vzz_1e21_V_per_m2": 2.79, "asymmetry": 0.03, "isotope": "2H", "quadrupole_coupling_size_MHz": 0.193, "highest_NQR_line_MHz": 0.146}, "H5": {"Vzz_1e21_V_per_m2": 2.78, "asymmetry": 0.03, "isotope": "2H", "quadrupole_coupling_size_MHz": 0.192, "highest_NQR_line_MHz": 0.146}, "H6": {"Vzz_1e21_V_per_m2": 2.86, "asymmetry": 0.03, "isotope": "2H", "quadrupole_coupling_size_MHz": 0.197, "highest_NQR_line_MHz": 0.149}, "H7": {"Vzz_1e21_V_per_m2": 2.82, "asymmetry": 0.03, "isotope": "2H", "quadrupole_coupling_size_MHz": 0.195, "highest_NQR_line_MHz": 0.147}, "H8": {"Vzz_1e21_V_per_m2": 2.69, "asymmetry": 0.05, "isotope": "2H", "quadrupole_coupling_size_MHz": 0.186, "highest_NQR_line_MHz": 0.142}, "H9": {"Vzz_1e21_V_per_m2": 2.8, "asymmetry": 0.02, "isotope": "2H", "quadrupole_coupling_size_MHz": 0.194, "highest_NQR_line_MHz": 0.146}, "H10": {"Vzz_1e21_V_per_m2": 2.7, "asymmetry": 0.03, "isotope": "2H", "quadrupole_coupling_size_MHz": 0.186, "highest_NQR_line_MHz": 0.141}, "H11": {"Vzz_1e21_V_per_m2": 3.01, "asymmetry": 0.23, "isotope": "2H", "quadrupole_coupling_size_MHz": 0.208, "highest_NQR_line_MHz": 0.168}, "H12": {"Vzz_1e21_V_per_m2": 2.81, "asymmetry": 0.02, "isotope": "2H", "quadrupole_coupling_size_MHz": 0.194, "highest_NQR_line_MHz": 0.147}, "H13": {"Vzz_1e21_V_per_m2": 2.73, "asymmetry": 0.04, "isotope": "2H", "quadrupole_coupling_size_MHz": 0.189, "highest_NQR_line_MHz": 0.143}, "H14": {"Vzz_1e21_V_per_m2": 2.85, "asymmetry": 0.02, "isotope": "2H", "quadrupole_coupling_size_MHz": 0.197, "highest_NQR_line_MHz": 0.149}, "H15": {"Vzz_1e21_V_per_m2": 2.77, "asymmetry": 0.02, "isotope": "2H", "quadrupole_coupling_size_MHz": 0.192, "highest_NQR_line_MHz": 0.145}, "H16": {"Vzz_1e21_V_per_m2": 2.86, "asymmetry": 0.03, "isotope": "2H", "quadrupole_coupling_size_MHz": 0.197, "highest_NQR_line_MHz": 0.15}, "H17": {"Vzz_1e21_V_per_m2": 2.71, "asymmetry": 0.06, "isotope": "2H", "quadrupole_coupling_size_MHz": 0.187, "highest_NQR_line_MHz": 0.143}, "H18": {"Vzz_1e21_V_per_m2": 2.83, "asymmetry": 0.03, "isotope": "2H", "quadrupole_coupling_size_MHz": 0.196, "highest_NQR_line_MHz": 0.148}, "O1": {"Vzz_1e21_V_per_m2": -18.5, "asymmetry": 0.86, "isotope": "17O", "quadrupole_coupling_size_MHz": 11.5, "highest_NQR_line_MHz": 3.11}, "O2": {"Vzz_1e21_V_per_m2": -19.0, "asymmetry": 0.91, "isotope": "17O", "quadrupole_coupling_size_MHz": 11.8, "highest_NQR_line_MHz": 3.16}, "O3": {"Vzz_1e21_V_per_m2": -14.1, "asymmetry": 0.39, "isotope": "17O", "quadrupole_coupling_size_MHz": 8.76, "highest_NQR_line_MHz": 2.56}, "N1": {"Vzz_1e21_V_per_m2": -13.1, "asymmetry": 0.63, "Vzz_axis": "at 64° to the line to its nearest atom, an H", "isotope": "14N", "quadrupole_coupling_size_MHz": 6.48, "highest_NQR_line_MHz": 5.88}, "N2": {"Vzz_1e21_V_per_m2": -10.7, "asymmetry": 0.4, "Vzz_axis": "at 88° to its shortest bond (to C)", "isotope": "14N", "quadrupole_coupling_size_MHz": 5.3, "highest_NQR_line_MHz": 4.51}}}, "structure": {"cell": {"a": 6.22, "b": 10.419, "c": 8.664, "beta": 107.39}, "sites": [["C", "2a", 0.0019, 0.001, 0.0075], ["C", "2a", 0.0141, 0.3962, 0.4865], ["C", "2a", 0.0349, 0, 0.1894], ["C", "2a", 0.168, 0.8937, 0.4297], ["C", "2a", 0.1698, 0.402, 0.0809], ["C", "2a", 0.2437, 0.0697, 0.2908], ["C", "2a", 0.3409, 0.7908, 0.4993], ["C", "2a", 0.4018, 0.1673, 0.8123], ["C", "2a", 0.4453, 0.0383, 0.2313], ["C", "2a", 0.4812, 0.1524, 0.9922], ["H", "2a", 0.0605, 0.9219, 0.6405], ["H", "2a", 0.0609, 0.5975, 0.0328], ["H", "2a", 0.1159, 0.5418, 0.7898], ["H", "2a", 0.1029, 0.3053, 0.049], ["H", "2a", 0.0911, 0.3013, 0.493], ["H", "2a", 0.1439, 0.4663, 0.5427], ["H", "2a", 0.2103, 0.4142, 0.2115], ["H", "2a", 0.2191, 0.1733, 0.2944], ["H", "2a", 0.2662, 0.6963, 0.4643], ["H", "2a", 0.2434, 0.2212, 0.7776], ["H", "2a", 0.2595, 0.8886, 0.9738], ["H", "2a", 0.325, 0.4103, 0.0476], ["H", "2a", 0.3948, 0.7978, 0.631], ["H", "2a", 0.3706, 0.0762, 0.7484], ["H", "2a", 0.4113, 0.5986, 0.7102], ["H", "2a", 0.4869, 0.8012, 0.4556], ["H", "2a", 0.4913, 0.9375, 0.2561], ["H", "2a", 0.5299, 0.2214, 0.7779], ["O", "2a", 0.076, 0.8743, 0.259], ["O", "2a", 0.2747, 0.0186, 0.4482], ["O", "2a", 0.3705, 0.7222, 0.9205], ["N", "2a", 0.209, 0.9827, 0.9621], ["N", "2a", 0.3854, 0.0585, 0.058]], "relaxed_in": "r²SCAN+rVV10", "starting_structure": "a measured one from the Crystallography Open Database"}, "ground_state": {"method": "r²SCAN+rVV10", "program": "dft", "energy_above_hull_meV_per_atom": 174, "magnetic_order": "none"}, "notes_on_the_results": {"notes": ["By Löwdin's projections, N1's p orbital along the axis of Vzz holds 1.76 electrons, and the two across it 1.11 each on average; N2's p orbital along the axis of Vzz holds 1.61 electrons, and the two across it 1.12 each on average. These counts move charge from anions to cations, so they compare only between sites with like neighbours, and to about 0.03 electron. In our tests such counts followed large changes of a gradient, but not always those of about 10%.", "Where the asymmetry is near 1, Vzz's sign and axis say little.", "The remaining notes are on the crystal's structure and ground state.", "Its volume ends 6% smaller than in the measured structure from which it began. The calculation leaves out thermal and zero-point expansion."]}, "run_times": {"this_property": ["r²SCAN+rVV10 single point with electric field gradients (66 atoms, 72 k-points): 14 s on 16 vCPUs (AMD EPYC).", "r²SCAN+rVV10 single point (66 atoms, 72 k-points): 30 s on 16 vCPUs (AMD EPYC).", "Together these used 12 vCPU-minutes."]}}